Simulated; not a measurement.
{"formula": "LaMgB5O10", "space_group": "P2_1/c", "property": "refractive index and optical absorption", "method": {"name": "r²SCAN by independent particles, moved to HSE06's gap, without excitons, local fields, phonons or spin–orbit coupling", "program": "dft", "known_error": "In our tests on 54 crystals with direct gaps over 1.2 eV, it missed the refractive index measured below the gap by 3% on average, while Abbe numbers were about a quarter too high, and absorption near the edge was often only half the measured."}, "notes": ["r²SCAN misplaces the f levels of La, so the transitions from or to them are unreliable.", "The onsets share the error of HSE06's gap. In our tests on 19 crystals other than halides to which it gave over 6 eV, HSE06 missed the measured gap, mostly an edge of absorption, by 0.65 eV on average, and was usually too narrow.", "Coordinates of k are in the reciprocal axes of the conventional cell.", "The remaining notes are on the crystal's structure and ground state.", "The gap in r²SCAN is typically 20 to 30% too narrow, by our tests."], "values": {"refractive_index_at_long_wavelengths": 1.68, "electronic_permittivity": 2.83, "refractive_index_at_589_nm": 1.69, "refractive_index_at_589_nm_by_polarisation": {"at 17° from a": 1.68, "along b": 1.69, "at 59° from c": 1.71}, "birefringence_at_long_wavelengths": 0.028, "birefringence_at_589_nm": 0.029, "abbe_number": 91, "onset_of_direct_absorption_at_1_per_μm_eV": 7.86, "onset_above_band_gap_eV": 0.07, "onset_of_direct_absorption_at_10_per_μm_eV": 8.24, "direct_absorption_at_589_nm_per_μm": 0, "efficiency_of_an_ideal_solar_cell_0.5_μm_thick_by_direct_absorption_percent": 0.0}, "structure": {"cell": {"a": 8.815, "b": 7.611, "c": 12.689, "beta": 131.69}, "sites": [["La", "4e", 0.0514, 0.1887, 0.2348], ["Mg", "4e", 0.4889, 0.5872, 0.8793], ["B", "4e", 0.0984, 0.6707, 0.6116], ["B", "4e", 0.1594, 0.5934, 0.0103], ["B", "4e", 0.2683, 0.0335, 0.0517], ["B", "4e", 0.3582, 0.585, 0.2702], ["B", "4e", 0.4881, 0.1851, 0.9159], ["O", "4e", 0.0318, 0.7201, 0.9927], ["O", "4e", 0.0811, 0.1043, 0.9137], ["O", "4e", 0.1238, 0.5346, 0.8954], ["O", "4e", 0.2187, 0.7237, 0.243], ["O", "4e", 0.233, 0.5226, 0.6454], ["O", "4e", 0.318, 0.627, 0.5101], ["O", "4e", 0.3247, 0.5373, 0.1424], ["O", "4e", 0.327, 0.0771, 0.8166], ["O", "4e", 0.4367, 0.1559, 0.1237], ["O", "4e", 0.4392, 0.1524, 0.4314]], "relaxed_in": "r²SCAN", "starting_structure": "a measured one from the Crystallography Open Database"}, "ground_state": {"method": "r²SCAN", "program": "dft", "energy_above_hull_meV_per_atom": 0, "magnetic_order": "none"}, "notes_on_the_results": {"notes": ["Every transition is moved up by 2.16 eV, which makes the least direct gap 7.81 eV, as in HSE06. That is also its band gap, to within 0.02 eV.", "The transition across r²SCAN's least direct gap, at a point near k = (0.47, 0.33, 0), is weak: its Kane energy 2|p|²/m is 0.02 eV, as a mean over polarisations. Several states lie at each end, and the Kane energy is summed over those at one end. The first transition at that point whose mean Kane energy is 1 eV or more lies 2.44 eV higher.", "The polarisations' onsets lie close together: their spread, from where one reaches 1 per μm to where all do, is 0.04 eV.", "Up to 15 eV, the mean ε₂, smoothed, has peaks of 0.66 at 8.6 eV and 3.9 at 11.8 eV."]}, "run_times": {"this_property": ["HSE06 single point with band energies (68 atoms, 12 k-points, bands at 8 k-points): 2.0 min on 16 vCPUs (AMD EPYC).", "r²SCAN single point with independent-particle optics, 2 runs (68 atoms, 36 k-points): 36 s (1 k-point for the optics, 164 empty bands) and 20 min (216 empty bands) on 16 vCPUs (AMD EPYC).", "Together these used 6.1 vCPU-hours."]}}